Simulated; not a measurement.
{"step": "Al(N(CH3)2)2I* → Al(N(CH3)2)2* + I*", "face": "θ-CuAl₂(101)", "about": "Part of a network of reactions for the thermal atomic layer deposition of CuAl2 on itself. The slab was cut from the crystal at rev-vdW-DF2's lattice (a = 6.044, c = 4.870 Å), and is 6.3 Å thick, with its lowest 42% of atoms held and Al and Cu outermost. In rev-vdW-DF2 its surface energy is 20% above that of the lowest face that was tried, (001), at chemical potentials midway between those of the film's equilibria with its two neighbouring solids. In rev-vdW-DF2's tests of this slab with Cl, CO and an adatom, a finer k-mesh than the energies' moved an energy of adsorption by up to 0.03 eV (2.5%), a wider cell (where the site was the same) by 0.01 eV (1.1%), and more held layers by 0.11 eV (10.4%), where the percentages are of those energies' mean size. By rev-vdW-DF2's static energies this ending would take up more Al even at the film's Al-poor limit, so a lone fragment here binds to a face that would probably be partly covered. The film is taken to be this form of the crystal, though it may grow in another, or be amorphous.", "method": "Plane-wave PAW DFT in our DFT code. rev-vdW-DF2 made the structures and vibrations, from starts that learned potentials proposed, and r²SCAN+rVV10, optB88-vdW and RPBE are single points on those structures. optB88-vdW is close kin to rev-vdW-DF2, so their agreement shows little, and RPBE has no dispersion, so it binds large fragments too weakly. A star marks what is adsorbed. Each fragment is alone in its cell on a clean face, where a film that grows is crowded and rough. Energies are electronic, with no zero-point energy unless they say so. The slab is Al48Cu24, with its lowest 30 atoms held, in a cell of 1.41 nm² by 25 Å, with a dipole correction. Its k-mesh is 2×2 shifted for structures and 3×3 shifted for energies, which are extrapolated from a Gaussian smearing of 0.2 eV. Each energy had a search for lower electronic states. rev-vdW-DF2's also tested for a magnet, and the other methods have spin only where it found one. Wavenumbers are with the slab held still, so by the reduced mass the stretch of a bond to one of its atoms is too low, by up to about half where that atom is much the lighter. Reactants and products are each at their lowest found, and apart, from runs that aren't among those timed here. Free molecules and solids were relaxed in rev-vdW-DF2 too, in cells and meshes of their own, and each method has one cutoff for them and the slab. Atoms count as bonded within 1.22 times the sum of their covalent radii plus 0.1 Å, and hollows of different stacking aren't told apart.", "search": "The learned potential PET-MAD began 18 scans and 40 guesses with the bonds half made, and refined the lowest, which it also tried at 24 other places. Another learned potential climbed from 32 copies of the lowest tops. DFT tried 2 of the lowest paths, and a lower one may exist. Moves between sites and conformers are taken to be faster than the step. One calculator jumped between all these structures, which is the likely cause of any warning on its trajectory's energy.", "known_errors": ["Against 15 barriers of small molecules on Ru, Rh, Ir and NiAl, derived from measurements (three are those of functionals that match molecular beams, one of them RPBE), the mean absolute error was 0.41 eV (46% of the mean size) in rev-vdW-DF2, 0.50 (55%) in r²SCAN+rVV10, 0.35 (39%) in optB88-vdW and 0.16 (18%) in RPBE. On average rev-vdW-DF2 put the 7 from the gas 0.56 eV (77%) too low, the 5 splittings on the surface 0.29 eV (31%) too low and the 3 recombinations 0.28 eV (22%) too high. In rev-vdW-DF2, 29 differences between them of over 0.2 eV (0.87 on average) were 58% off, and 86% had the right sign. So rev-vdW-DF2 missed our pass mark (0.2 eV and 25%, with differences under 50% off and 85% right in sign). RPBE met it. Trends between faces are barely tested. No measured case had a halogen, a precursor or a large ligand, or was on Mo or a silicide.", "In all 26 whole reactions that were checked against tabulated enthalpies (of metal halides, carbonyls and RuO₄), all four methods put the way from the gaseous precursor to the film too far uphill, by a mean 1.6 to 1.9 eV a molecule (47% to 57% of the mean size). Their spread doesn't show this error, and how it's shared among the steps is unknown.", "A random 162 steps were searched again on PET-MAD alone, about three times as hard and from another seed. In rev-vdW-DF2 its top was over 0.1 eV lower (about 14% of a typical barrier) in 24, and that much higher in 11. Only 10 of the lower ones were converged saddles that lead to the products, and those were at most 0.5 eV lower.", "As a test of the program alone, VASP made r²SCAN+rVV10 single points on the same structures for 1099 steps of smaller fragments without spin. Its barriers differed from our DFT code's by a mean 0.004 eV (0.6% of their mean size), and by at most 0.03."], "outcome": "The top is a saddle that was converged on DFT's forces, with a negative curvature along its mode. DFT relaxations from its two sides gave the structures before and after it. Those could stop at 0.05 eV/Å, so either may be a shelf and no true minimum.", "top_above_the_reactants_eV": {"rev-vdW-DF2": 0.49, "r²SCAN+rVV10": 0.57, "optB88-vdW": 0.56, "RPBE": 0.45, "range": "0.12 eV, 23% of their mean size (0.08 eV without RPBE)"}, "top_above_the_free_molecule_eV": {"rev-vdW-DF2": -2.02, "r²SCAN+rVV10": -2.26, "optB88-vdW": -2.04, "RPBE": -0.44, "range": "1.82 eV, 108% of their mean size (0.24 eV without RPBE)", "signs": "agree"}, "reaction_energy_eV": {"rev-vdW-DF2": 0.22, "r²SCAN+rVV10": 0.17, "optB88-vdW": 0.35, "RPBE": 0.15, "range": "0.20 eV, 90% of their mean size (0.18 eV without RPBE)", "signs": "agree"}, "rates": {"about": "By transition-state theory, at kT/h over the highest in free energy of the top and the two sides, with no tunnelling, diffusion or count of equivalent paths. Where two fragments meet, a constant is per site, and is to be multiplied by both coverages. The adsorbate's atoms vibrate harmonically on a rigid slab, with imaginary modes and those under 50 cm⁻¹ raised to that, which understates the entropy of what is loosely bound.", "°C": [200, 300, 400], "forward": {"rev-vdW-DF2_zero_point_change_to_the_top_eV": -0.03, "rev-vdW-DF2_prefactor_over_the_top_at_300_°C_per_s": "6.3e+12", "log10_rate_constant_per_s": {"rev-vdW-DF2": [7.8, 8.7, 9.4], "r²SCAN+rVV10": [6.9, 8.0, 8.8], "optB88-vdW": [7.1, 8.1, 8.9], "RPBE": [8.2, 9.1, 9.7], "range": [1.3, 1.1, 0.9], "range_without_RPBE": [0.9, 0.7, 0.6]}}, "backward": {"rev-vdW-DF2_zero_point_change_to_the_top_eV": 0.01, "rev-vdW-DF2_prefactor_over_the_top_at_300_°C_per_s": "1.7e+12", "log10_rate_constant_per_s": {"rev-vdW-DF2": [9.2, 9.7, 10.1], "r²SCAN+rVV10": [7.9, 8.6, 9.2], "optB88-vdW": [9.9, 10.3, 10.6], "RPBE": [8.9, 9.5, 9.9], "range": [2.0, 1.7, 1.4], "range_without_RPBE": [2.0, 1.7, 1.4]}}, "from_the_gas": {"about": "Of an ideal gas that is trapped at every collision, and then either leaves or takes this step, on 15 sites a nm².", "collisions_per_site_and_s_at_10_Pa": [5200.0, 4700.0, 4400.0], "log10_chance_per_collision": {"rev-vdW-DF2": [0.0, 0.0, 0.0], "r²SCAN+rVV10": [0.0, 0.0, 0.0], "optB88-vdW": [0.0, 0.0, 0.0], "RPBE": [-3.2, -3.9, -4.3], "range": [3.2, 3.9, 4.3], "range_without_RPBE": [0.0, 0.0, 0.0]}}}, "in_rev-vdW-DF2": {"apart": {"Al(N(CH3)2)2I*": "Al to 2 Al and 1 Cu; N to 1 Al (×2)", "Al(N(CH3)2)2*": "Al to 4 Al and 1 Cu; N to 1 Al (×2)", "I*": "I to 1 Al and 1 Cu"}, "along_the_path": {"before": {"eV_against_the_top_on_the_structures_mesh": -0.44, "parting_Al1–I20_Å": 2.58, "bonded": "Al to 1 Al and 1 Cu; N to 1 Al (×2)"}, "top": {"eV_against_the_top_on_the_structures_mesh": 0.0, "parting_Al1–I20_Å": 3.5, "bonded": "Al to 2 Al and 1 Cu; N to 1 Al (×2); I to 1 Al"}, "after": {"eV_against_the_top_on_the_structures_mesh": -0.39, "parting_Al1–I20_Å": 5.54, "bonded": "Al to 4 Al and 1 Cu; N to 1 Al (×2); I to 1 Al and 1 Cu"}}, "at_the_top": {"bonds_to_the_slab_Å": {"Al1–Cu(s)": [2.33], "Al1–Al(s)": [2.76, 3.15], "N6–Al(s)": [2.08], "N15–Al(s)": [2.11], "I20–Al(s)": [2.71]}, "own_bonds_Å": {"Al1–N6": 1.97, "C2–N6": 1.48, "N6–C7": 1.49, "Al1–N15": 1.94, "C11–N15": 1.49, "N15–C16": 1.49}, "bader_charge_e": -0.65, "bader_charges_e": {"Al1": 1.82, "C2": 0.29, "N6": -1.51, "C7": 0.27, "C11": 0.27, "N15": -1.52, "C16": 0.28, "I20": -0.68}, "work_function_eV": {"clean": 4.6, "with_it": 3.8}, "d_band_centre_of_the_bonded_atoms_when_clean_eV": -3.3, "largest_move_of_a_slab_atom_Å": 0.59, "wavenumbers_cm-1": "38i 25 69 81 97 99 127 148 157 173 189 204 235 237 247 254 265 312 336 364 398 408 491 530 860 865 1002 1007 1072 1075 1081 1086 1130 1134 1196 1198 1379 1385 1403 1410 1411 1420 1429 1432 1439 1449 1450 1457 2905 2907 2911 2916 2967 2969 2973 2976 2993 3001 3014 3025", "structure_Å": "Al1 0.00 0.00 1.36; C2 -0.73 2.59 2.85; H3 -0.43 3.65 2.91; H4 -0.77 2.17 3.87; H5 -1.73 2.56 2.40; N6 0.24 1.84 2.01; C7 1.60 2.05 2.59; H8 1.87 3.12 2.55; H9 1.63 1.71 3.64; H10 2.35 1.48 2.02; C11 -1.30 -2.24 2.60; H12 -0.57 -2.83 2.01; H13 -0.87 -2.06 3.60; H14 -2.22 -2.84 2.71; N15 -1.60 -0.95 1.92; C16 -2.54 -0.20 2.79; H17 -2.88 0.73 2.29; H18 -3.44 -0.81 2.99; H19 -2.07 0.05 3.75; I20 2.64 -1.89 2.66; Cu(s) 1.44 0.04 -0.47; Al(s) -2.57 -1.29 0.08; Al(s) 0.18 2.40 0.01; Al(s) 3.07 -1.71 0.00"}}, "notes": ["No barrier was sought between the gas and its adsorbed state."], "run_times": ["a search for a fragment's poses with the learned potential PET-MAD (92 atoms): 753 s on 16 vCPUs (AMD EPYC).", "a search for a step's saddles with the learned potential PET-MAD (92 atoms): 953 s on 16 vCPUs (Intel Xeon).", "rev-vdW-DF2 search for a saddle and its ends in our DFT code, with the learned potential PET-MAD choosing the steps (92 atoms): 587 s on 16 vCPUs (AMD EPYC).", "rev-vdW-DF2 relaxation of a slab in our DFT code (72 atoms): 53 s on 16 vCPUs (Intel Xeon).", "rev-vdW-DF2 single point on a slab in our DFT code, with a search for lower electronic states, 3 runs (72 to 92 atoms): 18 to 295 s each on 16 vCPUs (AMD EPYC, Intel Xeon).", "r²SCAN+rVV10 single point on a slab in our DFT code, with a search for lower electronic states, 2 runs (72 to 92 atoms): 130 to 322 s each on 16 vCPUs (AMD EPYC, Intel Xeon).", "optB88-vdW single point on a slab in our DFT code, with a search for lower electronic states, 2 runs (72 to 92 atoms): 32 to 82 s each on 16 vCPUs (AMD EPYC, Intel Xeon).", "RPBE single point on a slab in our DFT code, with a search for lower electronic states, 2 runs (72 to 92 atoms): 27 to 39 s each on 16 vCPUs (AMD EPYC).", "searches for saddles and their ends with a learned potential, and not DFT (92 atoms): 28 s on one shared H100.", "rev-vdW-DF2 force constants of an adsorbate by finite differences in our DFT code, 4 runs (92 atoms): 514 to 1,151 s each on 16 vCPUs (AMD EPYC, Intel Xeon)."]}